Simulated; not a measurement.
{"formula": "LiMnCrF6", "space_group": "P-31c", "property": "magnetocrystalline anisotropy and orbital moments", "method": {"name": "r²SCAN with spin–orbit coupling, in the projected form, by second variation", "program": "dft", "known_error": "On insulators with first-row d³ or high-spin d⁵ ions in our tests, it missed the measured anisotropy by up to 0.35 meV per magnetic atom. On eight of those in the DFT code, second variation missed by up to 0.13 meV, which was half of that crystal's measured value, and gave the wrong sign for one with a tiny anisotropy. r²SCAN has no unique form for spins that can tilt. On 60 random magnets with small cells, in the DFT code but with older PAW data and coarser k-meshes, the spin–orbit part in its multicollinear form, which we trust less, differed from the projected form's by a median of 21%, and had the other sign for 6. In the projected form, second variation came within 10% of self-consistent runs for 56 of the 58 of those that had both."}, "notes": ["These values belong to the calculated collinear order, which may well not be the real one, and another order would have others.", "The anisotropy is for 0 K, and includes the dipolar energy. We haven't tested the orbital moments against measurements.", "The remaining notes are on the crystal's structure and ground state.", "In our tests on five chlorides and bromides, the gap in r²SCAN with a U was up to 1.5 eV too narrow. We have tested no fluoride, whose gap may be several eV too narrow.", "r²SCAN+U can choose the wrong magnetic order, or give one to a crystal that really has none."], "caution": "Some of these results are doubtful; see the notes after them.", "structure": {"cell": {"a": 5.264, "c": 8.667}, "sites": [["Li", "2b", 0, 0, 0], ["Mn", "2c", "1/3", "2/3", 0.25], ["Cr", "2d", "2/3", "1/3", 0.25], ["F", "12i", 0.0294, 0.3584, 0.6299]], "relaxed_in": "r²SCAN+U (U = 1.7 eV on Mn and 1 eV on Cr)", "starting_structure": "a calculated one from the Alexandria database"}, "values": {"anisotropy_constant_MJ_per_m3": -0.059, "anisotropy_energy_meV_per_magnetic_atom": -0.019, "easy_plane_at_right_angles_to": "c", "direction_is_clear_of_the_known_error": false, "spin_magnetisation_T": 0.9, "orbital_moments_μB": {"spins along c": {"Mn": 0.002, "Cr": -0.025}, "spins along [1 −1 0]": {"Mn": 0.002, "Cr": -0.024}}}, "measured": ["Measured on LiMnCrF6 (phase not stated): saturation moment per atom 0.456 μB (4.2 K)."], "ground_state": {"method": "r²SCAN+U", "program": "dft", "energy_above_hull_meV_per_atom": 62, "magnetic_order": "ferromagnetic", "kind_of_order_is_decided_in_this_method": false}, "notes_on_the_results": {"notes": ["Spin–orbit coupling is added to the collinear state by second variation. In r²SCAN the spin moments within atomic spheres are Mn 4.26, Cr 2.41, F 0.05 μB. This calculation leaves out the U, so its moments and gap differ from the ground state's. The magnetic atoms are taken to be those of Mn and Cr. Without spin–orbit coupling, and on a rough k-mesh, the gap is about 2.9 eV.", "The spins come out lying in the plane at right angles to c. Along c they cost 0.0192 meV per magnetic atom more, so K = −0.059 MJ/m³. K is less than semilocal functionals usually miss by in an insulator, so which direction is easier isn't settled.", "In meV per magnetic atom, the energy along [1 −1 0] less that along c is made of +0.021 from spin–orbit coupling in second variation and −0.040 from the dipolar fields between the atoms (without a sample's shape). Half the change in each element's spin–orbit energy is Li +0.000, Mn −0.004, Cr +0.021, F +0.004. That splits what two elements cause together equally between them, and would add up to the first part if second order were exact.", "Orbital moments are means over a site's atoms, projected on orthogonalised (Löwdin) atomic orbitals, in second variation, and positive where parallel to the atom's spin.", "The anisotropy field 2|K|/M would be 0.166 T, but no field, magnetic hardness or energy product is given as a value, since K's sign isn't settled.", "The dipolar part is summed over the spin density of the run without spin–orbit coupling. It leaves out each atom's field on itself, taking an atom to be all the points that lie nearest to it. With touching spheres as the atoms, it would be −0.032 meV per magnetic atom, in place of −0.040.", "In its projected form, r²SCAN sees the spin density only along the direction that is being tested, so a tilt of the spins away from that direction has no exchange field.", "The finest k-mesh has 384 points, with a smearing of 0.05 eV. The directions are compared by their free energies at that smearing. The PAW data and the cutoff, of 627 eV, are the defaults of the DFT code.", "The remaining notes are on the crystal's structure and ground state.", "The crystal lies 62 meV per atom above another structure of this formula, one built by analogy with a form of LiMnVF₆, in space group P321.", "The magnetic order is undecided, since the lowest states are too close to rank with confidence.", "The gap depends on the order: in r²SCAN+U and on the same k-points, another state, with opposed spins and no net moment, has a gap that is 0.07 eV wider."]}, "run_times": {"this_property": ["r²SCAN single point (18 atoms, 48 k-points, spin-polarised): 19 s on 4 vCPUs (Intel Xeon).", "NumPy and SciPy, dipolar sum over the spin density: 18 s on 4 vCPUs (Intel Xeon).", "r²SCAN single point with force-theorem magnetic anisotropy, continued from the converged state (18 atoms, 48 k-points, 384-point k-mesh for the non-self-consistent bands, spin-polarised): 1.9 min on 4 vCPUs (Intel Xeon).", "Together these used 10 vCPU-minutes."]}}